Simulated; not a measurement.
{"formula": "In6Sn5", "space_group": "C2/m", "property": "orbital make-up of the electronic states", "method": {"name": "r²SCAN, with Löwdin's projections of the states", "program": "our DFT code", "known_error": "In our tests on 61 crystals, our DFT code and VASP agreed within 0.05 eV on a centre and 1 point on a share nine times in ten, but another choice of orbitals often changes a share by 10 to 60% of itself, and typically moves a centre by 0.1 eV, or by 0.3 for an early metal's d and 0.7 for a metal's p."}, "notes": ["Our DFT code projects the states on free atoms' orbitals, made orthogonal by Löwdin's method, and our own script averages over energy, so counts and shares are approximate.", "A shell's centre is the mean energy of the middle 80% of its filled states, over all its element's atoms, and its marks are the means around their 10% and 90% points. Its count includes its share of the bonds, so a formally empty shell has one too.", "Energies are from the Fermi level, and states are counted down to −17 eV. A shell may have gaps between its marks, so its centre is a mean and needn't be a level. Weight in a distant band can pull a mark far out, and the centre too.", "Densities of states are of both spins, and are converged to about 5%, except beside narrow peaks and in dips. Those at the Fermi level are averaged over about 0.1 eV, so beside a steep edge they take in its tail.", "The rest of the states lies in shells that aren't named, such as most elements' outer s, or in no orbital, as between the atoms.", "These states are calculated without spin–orbit coupling, which would split In 5p and Sn 5p.", "The remaining notes are on the crystal's structure and ground state.", "r²SCAN puts grey tin, the reference for Sn, about 0.1 eV per atom too far below white tin, the metal (against the real difference in Mehl et al., arXiv:2010.07168). So a metal's formation energy can be about 0.1 eV too high for each Sn atom, as our fit to measured intermetallics also finds, with a wide scatter. That changes its energy above the hull only where elemental Sn is a competing phase."], "caution": "The crystal's structure or ground state is in some doubt; see the notes after the results.", "structure": {"cell": {"a": 6.551, "b": 11.369, "c": 9.263, "beta": 118.35}, "sites": [["In", "4i", 0.4788, 0, 0.7768], ["In", "8j", 0.0225, 0.1383, 0.7061], ["Sn", "2a", 0, 0, 0], ["Sn", "4g", 0, 0.278, 0], ["Sn", "4h", 0, 0.3551, 0.5]], "relaxed_in": "r²SCAN", "starting_structure": "a calculated one from the Alexandria database"}, "values": {"filled_shells": {"In 5s": {"electrons_per_atom": 1.3, "centre_eV": -4.91, "lower_mark_eV": -8.7, "upper_mark_eV": -1.3}, "In 5p": {"electrons_per_atom": 1.8, "centre_eV": -3.61, "lower_mark_eV": -8.7, "upper_mark_eV": -0.6}, "Sn 5s": {"electrons_per_atom": 1.5, "centre_eV": -6.8, "lower_mark_eV": -9.7, "upper_mark_eV": -2.2}, "Sn 5p": {"electrons_per_atom": 2.4, "centre_eV": -2.93, "lower_mark_eV": -7.3, "upper_mark_eV": -0.5}}, "states_at_the_fermi_level_per_eV_per_atom": 0.45, "mean_states_per_eV_per_atom_in_ranges_from_the_fermi_level": {"−1.5 to 0 eV": 0.49, "−0.3 to 0 eV": 0.45, "0 to 0.3 eV": 0.44, "0 to 1.5 eV": 0.47}, "shares_at_the_fermi_level_percent": {"Sn 5p": 45, "In 5p": 34, "In 5s": 12, "Sn 5s": 7, "the rest": 2}, "states_at_the_fermi_level_per_eV_per_atom_of_its_element": {"In 5s": 0.1, "In 5p": 0.28, "Sn 5s": 0.068, "Sn 5p": 0.44}}, "ground_state": {"method": "r²SCAN", "program": "our DFT code", "energy_above_hull_meV_per_atom": 84, "magnetic_order": "none"}, "notes_on_the_results": {"notes": ["Within 1.5 eV of the Fermi level the density of states, per eV and atom and averaged over about 0.1 eV, is highest (0.54) at +1.05 eV. Within 1.5 eV of the Fermi level it is lowest (0.43) at +0.55 eV.", "The remaining notes are on the crystal's structure and ground state.", "The crystal's relaxation moved far from the starting structure."]}, "run_times": {"this_property": ["Our DFT code, r²SCAN single point with density of states (11 atoms, 245 k-points, 1,152-point k-mesh for the density of states): 71 s on 16 vCPUs (Intel Xeon)."]}}